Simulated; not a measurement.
{"formula": "FeBO3", "space_group": "P2_1/c", "property": "magnetocrystalline anisotropy and orbital moments", "method": {"name": "r²SCAN with spin–orbit coupling, in the projected form, by second variation, without the spins' canting", "program": "dft", "known_error": "On insulators with first-row d³ or high-spin d⁵ ions in our tests, it missed the measured anisotropy by up to 0.35 meV per magnetic atom. On eight of those in the DFT code, second variation missed by up to 0.13 meV, which was half of that crystal's measured value, and gave the wrong sign for one with a tiny anisotropy. r²SCAN has no unique form for spins that can tilt. On 60 random magnets with small cells, in the DFT code but with older PAW data and coarser k-meshes, the spin–orbit part in its multicollinear form, which we trust less, differed from the projected form's by a median of 21%, and had the other sign for 6."}, "notes": ["The anisotropy is for 0 K, and includes the dipolar energy. We haven't tested the orbital moments against measurements.", "An element's sites are numbered as they come in the structure.", "The remaining notes are on the crystal's structure and ground state.", "In our tests on oxides, the gap in r²SCAN with a U missed measured ones by 0.5 eV on average, and was about as often too wide as too narrow.", "r²SCAN+U can choose the wrong magnetic order, or give one to a crystal that really has none."], "caution": "Some of these results are doubtful; see the notes after them.", "values": {"anisotropy_constant_MJ_per_m3": 0.12, "anisotropy_energy_meV_per_magnetic_atom": 0.042, "easy_axis": "b", "hard_axis": "[−0.84 0 1]", "direction_is_clear_of_the_known_error": false, "orbital_moments_μB": {"spins along b": {"Fe": 0.018, "O1": 0.002}, "spins along [1 0 0.31]": {"Fe": 0.017, "O1": 0.0}}}, "structure": {"cell": {"a": 4.668, "b": 5.019, "c": 10.22, "beta": 113.84}, "sites": [["Fe", "4e", 0.1977, 0.1414, 0.217], ["B", "4e", 0.1096, 0.5928, 0.096], ["O", "4e", 0.018, 0.207, 0.8415], ["O", "4e", 0.101, 0.656, 0.9538], ["O", "4e", 0.4023, 0.0197, 0.6964]], "relaxed_in": "r²SCAN+U (U = 2.5 eV on Fe)", "starting_structure": "a calculated one from the Alexandria database"}, "ground_state": {"method": "r²SCAN+U", "program": "dft", "energy_above_hull_meV_per_atom": 132, "magnetic_order": "antiferromagnetic"}, "notes_on_the_results": {"notes": ["In the calculated order, spins are opposed in all of the Fe–Fe pairs at 3.34 Å and in all at 3.63 Å. The real crystal's pattern can be another.", "Spin–orbit coupling is added to the collinear state by second variation. In r²SCAN the spin moments within atomic spheres are Fe ±3.74, O1 ±0.03, O2 ±0.08 μB. This calculation leaves out the U, so its moments and gap differ from the ground state's. Without spin–orbit coupling, and on a rough k-mesh, the gap is about 1.9 eV.", "The easiest direction comes out as b. Spins along [1 0 0.31] cost 0.042 meV per magnetic atom more, and along [−0.84 0 1], the hardest, 0.198. The barrier between the first two is K = 0.122 MJ/m³, to within about 0.004 from the k-points and their smearing. K is less than semilocal functionals usually miss by in an insulator, so which direction is easier isn't settled.", "In meV per magnetic atom, the energy along [1 0 0.31] less that along b is made of +0.080 from spin–orbit coupling in second variation and −0.038 from the dipolar fields between the atoms (without a sample's shape). Half the change in each element's spin–orbit energy is Fe +0.078, B +0.000, O +0.001. That splits what two elements cause together equally between them, and would add up to the first part if second order were exact.", "Orbital moments are means over a site's atoms, projected on orthogonalised (Löwdin) atomic orbitals, in second variation, and positive where parallel to the atom's spin.", "The dipolar part is summed over the spin density of the run without spin–orbit coupling. It leaves out each atom's field on itself, taking an atom to be all the points that lie nearest to it. With touching spheres as the atoms, it would be −0.040 meV per magnetic atom, in place of −0.038.", "In its projected form, r²SCAN sees the spin density only along the direction that is being tested, so a tilt of the spins away from that direction has no exchange field. Symmetry lets the spins cant when they lie along some of these directions. The projected form leaves out the energy of that canting, which can exceed the whole anisotropy, and reverse its sign. Second variation in the multicollinear form, which includes canting but can also give an ion a false anisotropy, above all one of spin ½, would make the whole energy along [1 0 0.31] less that along b +0.120 meV per magnetic atom, in place of +0.042.", "The finest k-mesh has 480 points, with a smearing of 0.05 eV. The directions are compared by their free energies at that smearing. The PAW data and the cutoff, of 594 eV, are the defaults of the DFT code.", "The remaining notes are on the crystal's structure and ground state.", "The crystal lies 132 meV per atom above another structure of this formula, a measured one (COD 1511131) in space group R-3c."]}, "run_times": {"this_property": ["r²SCAN single point (20 atoms, 60 k-points, spin-polarised): 35 s on 4 vCPUs (Intel Xeon).", "NumPy and SciPy, dipolar sum over the spin density: 17 s on 4 vCPUs (Intel Xeon).", "r²SCAN single point with force-theorem magnetic anisotropy, continued from the converged state, 2 runs (20 atoms, 60 k-points, 480-point k-mesh for the non-self-consistent bands, spin-polarised): 6.7 to 7.9 min each on 4 vCPUs (Intel Xeon).", "Together these used 62 vCPU-minutes."]}}